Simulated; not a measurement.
{"formula": "Mg2(BO3)F", "space_group": "Pnma", "property": "point defect", "of": {"defect": "O on F's site"}, "method": {"name": "HSE06 supercell at one k-point, with the atoms held where r²SCAN left them after a search in PBEsol, and corrected for its size", "program": "VASP 6.6.1, with our DFT code for the band gap and the permittivities, and pydefect 0.10.1 for the correction", "known_error": "This sort of defect wasn't checked systematically, but donors' levels deeper than 0.1 eV were 0.3 eV from measured ones on average, and anion vacancies' 0.5 eV; it binds localised holes less deeply than our study in r²SCAN, by up to 2 eV in the widest gaps."}, "notes": ["Charges from +1 to −1 were calculated, in a supercell of 112 atoms whose images lie 11.2 Å apart. There, at one mean-value k-point, away from Γ, VASP relaxed eight defect structures with PBEsol, and then, with r²SCAN, the best at each charge that the defect held. A relaxation stops, often at its first step in the second functional, once it is predicted to gain under 4 meV more in the first or 8 meV in the second, and that gain is counted. One that runs out of steps may have up to 50 meV left. The size correction (after Kumagai and Oba) uses a static permittivity of 5.9 to 9.1 by axis.", "Only the nearest neighbours are listed, so longer bonds may be left out.", "The remaining notes are on the crystal's structure and ground state.", "The gap in r²SCAN is typically 20 to 30% too narrow, by our tests."], "caution": "Some of these results are doubtful; see the notes after them.", "values": {"host_band_gap_eV": 6.54, "stable_charges": [0, -1], "further_charges_may_be_stable": true, "transition_levels": [{"charges": "0/-1", "above_valence_band_eV": 1.13, "below_conduction_band_eV": 5.41}]}, "structure": {"cell": {"a": 9.328, "b": 3.091, "c": 9.41}, "sites": [["Mg", "4c", 0.1017, 0.25, 0.1813], ["Mg", "4c", 0.1345, 0.25, 0.57], ["B", "4c", 0.173, 0.25, 0.87], ["O", "4c", 0.0285, 0.25, 0.8571], ["O", "4c", 0.2387, 0.25, 0.0025], ["O", "4c", 0.2569, 0.25, 0.7483], ["F", "4c", 0.0081, 0.25, 0.39]], "relaxed_in": "r²SCAN", "starting_structure": "a measured one from the Crystallography Open Database"}, "ground_state": {"method": "r²SCAN", "program": "our DFT code", "energy_above_hull_meV_per_atom": 4, "magnetic_order": "none"}, "notes_on_the_results": {"notes": ["VASP then ran HSE06 on two of the defect's structures and on the perfect cell, with the atoms held. Those are the states that were stable in r²SCAN or might become so, and the hybrid hasn't tested any other charge. The valence-band top is the perfect cell's highest level, moved by r²SCAN's step from its k-point to the true top, and the gap of 6.5 eV is HSE06's by our DFT code.", "As the Fermi level rises through the gap, the defect's charge goes from 0 to −1. (0/−1) lies 1.13 eV above the valence-band top and 5.41 eV below the conduction-band bottom. No positive state was found to be stable in the gap (but no starting structure put a second hole into the first one's distortion).", "Counting from the valence-band top, the study from r²SCAN's energies, in the same gap, has (0/−1) at 2.16 eV. That study's energy at a charge of 0 isn't plain r²SCAN's, whose self-interaction tends to spread a carrier. The trapped hole's energy is taken from its orbital, as calculated in the same structure without that carrier.", "At a charge of −1, it has 4 Mg at 1.94 to 1.97 Å, where F had 4 Mg at 2.06 to 2.15 Å. At a charge of 0, with one unpaired electron and 69% of the atoms' spin on one O, it has 4 Mg at 2.04 to 2.10 Å, where F had 4 Mg at 2.06 to 2.15 Å.", "With self-interaction taken out, the study in r²SCAN traps a hole 2.16 eV from the valence-band top, at a charge of 0. Methods can differ by half an eV or more on such a carrier, even on one structure.", "HSE06 often makes so wide a gap too narrow, by a few tenths of an eV or, in the widest, by over 2 eV, so levels may lie further from one edge or both than is given, and one just inside the true gap may be missed."]}, "run_times": {"this_property": ["Our DFT code, r²SCAN single point (28 atoms, 32 k-points): 9 s on 4 vCPUs (AMD EPYC).", "Our DFT code, HSE06 single point with band energies (28 atoms, 24 k-points, bands at 2 k-points): 66 s on 16 vCPUs (AMD EPYC).", "Our DFT code, r²SCAN single point with band energies (28 atoms, 108 k-points, bands at 4 k-points): 21 s on 4 vCPUs (AMD EPYC).", "Our DFT code, r²SCAN DFPT Γ-point phonons, permittivity and Born charges with their ground state (28 atoms, 32 k-points, further k-points of its own for the field's response): 67 s on 16 vCPUs (AMD EPYC).", "pydefect, finite-size charge corrections, 17 runs: 2 to 3 s each on 4 vCPUs (AMD EPYC), summing to 47 s.", "Its runs, timed or not, include those on the perfect crystal, and the semilocal search for the defect's structures."]}}